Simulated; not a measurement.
{"formula": "Ag2MnSnTe4", "space_group": "I-42m", "property": "electric field gradients and quadrupole couplings", "method": {"name": "r²SCAN+rVV10", "program": "dft", "known_error": "In our tests on 74 crystals, none a known magnet or with a U, 83 quadrupole couplings lay typically 10% from the measured ones, but small ones can be far off, and in four salts with nearly degenerate d orbitals Fe's Mössbauer splittings were mostly 1.6 to 3 times too large."}, "notes": ["The gradients are for atoms at rest. Vzz is the tensor's principal value of largest size. A coupling is the size of eQVzz/h, for the isotope's tabulated quadrupole moment Q (Stone, IAEA, INDC(NDS)-0833, 2021).", "Spin–orbit coupling is left out, which can move the gradients at and beside Sn and Te. In our tests it moved some heavy elements' by next to nothing, and Bi's in Bi₂Se₃ by over half.", "The gradients are those of the magnetic state, whose order, uneven filling of the orbitals or slight distortion can give a site a gradient or an asymmetry that the structure's symmetry forbids. Where it makes a site's atoms differ, the largest is given. An NQR line leaves out the hyperfine field of that order, which would split it.", "The remaining notes are on the crystal's structure and ground state.", "The ground state's band edges weren't searched for again with spin–orbit coupling, so its gap with that may be too wide. The ground state's two gaps alone don't show whether spin–orbit coupling has inverted the bands.", "Without a U, the gap in r²SCAN+rVV10 of a compound with moments on an open d shell can be several times too narrow.", "With spin–orbit coupling a gap in r²SCAN+rVV10 is usually too narrow, unless the bands are inverted, so it needn't be nearer the real one than the gap without.", "r²SCAN+rVV10 can choose the wrong magnetic order, or give one to a crystal that really has none."], "values": {"sites": {"Ag": {"Vzz_1e21_V_per_m2": -2.07, "asymmetry": 0.02}, "Mn": {"Vzz_1e21_V_per_m2": 1.24, "asymmetry": 0.02, "Vzz_axis": "along c", "isotope": "55Mn", "quadrupole_coupling_size_MHz": 9.9, "highest_NQR_line_MHz": 2.97}, "Sn": {"Vzz_1e21_V_per_m2": 1.35, "asymmetry": 0.12}, "Te": {"Vzz_1e21_V_per_m2": 43.9, "asymmetry": 0.15}}}, "structure": {"cell": {"a": 6.328, "c": 12.926}, "sites": [["Ag", "4d", 0, 0.5, 0.25], ["Mn", "2a", 0, 0, 0], ["Sn", "2b", 0, 0, 0.5], ["Te", "8i", 0.2464, 0.2464, 0.1252]], "relaxed_in": "r²SCAN+rVV10", "starting_structure": "a calculated one from the Materials Project"}, "ground_state": {"method": "r²SCAN+rVV10", "program": "dft", "energy_above_hull_meV_per_atom": 44, "magnetic_order": "antiferromagnetic"}, "notes_on_the_results": {"notes": ["By Löwdin's projections, Mn's d orbitals hold 5.37 electrons, and dxy + dx²−y² − (dxz + dyz)/2 − dz² is +0.04, with z along the axis of Vzz. These counts move charge from anions to cations, so they compare only between sites with like neighbours, and to about 0.03 electron. A positive imbalance makes Vzz more positive, but uneven p orbitals, which aren't counted, often outweigh it."]}, "run_times": {"this_property": ["r²SCAN+rVV10 single point with electric field gradients (16 atoms, 256 k-points, spin-polarised): 1.7 min on 16 vCPUs (AMD EPYC).", "r²SCAN+rVV10 single point (16 atoms, 256 k-points, spin-polarised): 2.9 min on 16 vCPUs (AMD EPYC).", "Together these used 74 vCPU-minutes."]}}